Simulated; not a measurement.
{"formula": "Cu2IrS4", "space_group": "Imma", "property": "band gap", "method": {"name": "HSE06, without phonons or spin–orbit coupling", "program": "dft", "known_error": "In our tests HSE06 closed several narrow gaps, of up to 0.3 eV, and an optical one of 0.75 eV. A zero can also be false where the real crystal has a lower symmetry."}, "notes": ["The calculation keeps the crystal's symmetry, so it could miss a gap that needs orbitals or charges to order, or atoms to pair."], "values": {"band_gap_eV": 0.0, "band_gap_with_spin_orbit_eV": null}, "structure": {"cell": {"a": 6.824, "b": 7.014, "c": 9.863}, "sites": [["Cu", "4c", 0.25, 0.25, 0.25], ["Cu", "4e", 0, 0.25, 0.6387], ["Ir", "4a", 0, 0, 0], ["S", "8h", 0, 0.0245, 0.2391], ["S", "8i", 0.2295, 0.25, 0.9964]], "relaxed_in": "r²SCAN", "starting_structure": "a calculated one from the Alexandria database"}, "ground_state": {"method": "r²SCAN", "program": "dft", "energy_above_hull_meV_per_atom": 92, "band_gap_eV": 0.0, "band_gap_with_spin_orbit_eV": 0.0, "magnetic_order": "none"}, "notes_on_the_results": {"notes": ["HSE06 with spin–orbit coupling wasn't run, since so plain a metal would have no gap with it either."]}, "run_times": {"this_property": ["HSE06 single point with band energies (14 atoms, 4×4×4 k-mesh, bands at 5 k-points): 55 s on 16 vCPUs (Intel Xeon).", "HSE06 single point (14 atoms, 4×4×4 k-mesh): 16 s on 16 vCPUs (AMD EPYC).", "Together these used 19 vCPU-minutes."]}}